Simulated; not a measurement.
{"formula": "YMg2Pt2", "space_group": "Cmc2_1", "property": "Bader charges", "method": {"name": "r²SCAN, with Bader's analysis of the density", "program": "our DFT code", "known_error": "In our tests on over 100 crystals, our DFT code's and VASP's mean charges of an element differed by 0.01 e in the median, and by about 0.3 e at most, in perchlorates, where our DFT code's match a calculation with all the electrons."}, "notes": ["Sites are numbered by element in the order of the structure's list, and are given only where an element's atoms differ by 0.05 e or more.", "A Bader charge is not an oxidation state: in a salt it's usually smaller, and in an alloy it also counts how the atoms share the space.", "Our own script averages the atoms' charges, and gives any maximum of the density on a bond between two like atoms of a non-metal or metalloid to those atoms.", "Electrons between the atoms, as in an electride, count as an atom's unless the density has a maximum there.", "The values leave out spin–orbit coupling."], "values": {"mean_charges_e": {"Y": 1.82, "Mg": 1.54, "Pt": -2.44}, "charges_of_unlike_sites_e": {"Pt1": -2.54, "Pt2": -2.35}, "mean_basin_volumes_Å3": {"Y": 16.2, "Mg": 6.2, "Pt": 36.1}}, "structure": {"cell": {"a": 3.938, "b": 12.676, "c": 8.08}, "sites": [["Y", "4a", 0, 0.0935, 0], ["Mg", "4a", 0, 0.1809, 0.3888], ["Mg", "4a", 0, 0.3765, 0.1463], ["Pt", "4a", 0, 0.2648, 0.6838], ["Pt", "4a", 0, 0.4596, 0.8362]], "relaxed_in": "r²SCAN", "starting_structure": "a calculated one from the Alexandria database"}, "ground_state": {"method": "r²SCAN", "program": "our DFT code", "energy_above_hull_meV_per_atom": 71, "magnetic_order": "none"}, "run_times": {"this_property": ["Our DFT code, r²SCAN single point with Bader charges (10 atoms, 450 k-points): 83 s on 4 vCPUs (Intel Xeon)."]}}